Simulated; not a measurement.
{"formula": "Cs11RbO3", "space_group": "Pmn2_1", "property": "band gap", "method": {"name": "HSE06, without phonons or spin–orbit coupling", "program": "dft", "known_error": "In our tests HSE06 closed several narrow gaps, of up to 0.3 eV, and an optical one of 0.75 eV. A zero can also be false where the real crystal has a lower symmetry."}, "notes": ["The calculation keeps the crystal's symmetry, so it could miss a gap that needs orbitals or charges to order, or atoms to pair."], "caution": "The crystal's structure or ground state is in some doubt; see the notes after the results.", "values": {"band_gap_eV": 0.0}, "structure": {"cell": {"a": 16.619, "b": 13.59, "c": 9.189}, "sites": [["Cs", "2a", 0, 0.0697, 0], ["Cs", "2a", 0, 0.164, 0.4226], ["Cs", "2a", 0, 0.5899, 0.4183], ["Cs", "2a", 0, 0.7908, 0.1424], ["Cs", "2a", 0, 0.8598, 0.5309], ["Cs", "4b", 0.17, 0.9438, 0.2957], ["Cs", "4b", 0.209, 0.7124, 0.6131], ["Cs", "4b", 0.2206, 0.6544, 0.1788], ["Rb", "2a", 0, 0.4284, 0.9102], ["O", "2a", 0, 0.9901, 0.2722], ["O", "4b", 0.1188, 0.744, 0.3691]], "relaxed_in": "r²SCAN+rVV10", "starting_structure": "a calculated one from the Materials Cloud three-dimensional crystals database, as copied in the data set Massive Atomic Diversity"}, "ground_state": {"method": "r²SCAN+rVV10", "program": "dft", "energy_above_hull_meV_per_atom": 5, "band_gap_eV": 0.0, "magnetic_order": "none", "kind_of_order_is_decided_in_this_method": false}, "notes_on_the_results": {"notes": ["The remaining notes are on the crystal's structure and ground state.", "A rougher run with a net moment of 2 μB held in the primitive cell lay 6.0 meV per atom lower, so a state with moments probably lies lower."]}, "run_times": {"this_property": ["HSE06 single point with band energies (30 atoms, 2 k-points, bands at 14 k-points): 45 min on 32 vCPUs (AMD EPYC)."]}}